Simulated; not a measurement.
{"formula": "LiTlPb2Br6", "space_group": "R3", "property": "effective masses", "method": {"name": "r²SCAN+rVV10 without spin–orbit coupling or phonons, as the bare bands' conductivity masses, averaged over each edge's carriers at 300 K", "program": "The DFT code and BoltzTraP2 26.3.1", "known_error": "Without spin–orbit coupling, masses in compounds of Tl, Pb, Bi, Po or At can be far off, and in our tests on two lead chalcogenides were about four times the measured ones or more."}, "notes": ["A carrier's mass is the harmonic mean over directions.", "The distance to the next band is the least at one k-point, among the states within 0.1 eV of the edge.", "Spin–orbit coupling on its heavy atoms can change the masses markedly.", "Coordinates of k are in the reciprocal axes of the conventional cell.", "The remaining notes are on the crystal's structure and ground state.", "Without spin–orbit coupling, the gap in r²SCAN+rVV10 of a halide of Tl or Pb is typically about 10% too narrow.", "With spin–orbit coupling a gap in r²SCAN+rVV10 is usually too narrow, so it needn't be nearer the real one than the gap without."], "caution": "Some of these results are doubtful; see the notes after them.", "values": {"electron_mass_mₑ": 1.1, "electron_masses_by_direction_mₑ": {"in the ab plane": 1.1, "along c": 1.2}, "electron_density_of_states_mass_mₑ": 2.4, "effective_density_of_conduction_states_at_300_K_per_cm3": 9.4e+19, "conduction_bottom_at": "Γ", "distance_to_the_next_conduction_band_eV": 0.04, "hole_mass_mₑ": 1.0, "hole_masses_by_direction_mₑ": {"in the ab plane": 0.8, "along c": 2.2}, "hole_density_of_states_mass_mₑ": 0.93, "effective_density_of_valence_states_at_300_K_per_cm3": 2.3e+19, "valence_top_at": "Γ", "distance_to_the_next_valence_band_eV": 0.29}, "structure": {"cell": {"a": 7.527, "c": 20.525}, "sites": [["Li", "3a", 0, 0, 0], ["Tl", "3a", 0, 0, 0.4845], ["Pb", "3a", 0, 0, 0.1924], ["Pb", "3a", 0, 0, 0.678], ["Br", "9b", 0.0268, 0.3501, 0.5944], ["Br", "9b", 0.064, 0.7004, 0.7534]], "relaxed_in": "r²SCAN+rVV10", "starting_structure": "a calculated one from the Alexandria database"}, "ground_state": {"method": "r²SCAN+rVV10", "program": "dft", "energy_above_hull_meV_per_atom": 73, "magnetic_order": "none"}, "notes_on_the_results": {"notes": ["With spin–orbit coupling the conduction bottom is at a point near k = (0, 0, 0.31), so the electrons' masses may differ from these."]}, "run_times": {"this_property": ["r²SCAN+rVV10 single point with band energies, 2 runs (10 atoms, 3×3×3 k-mesh): 11 s (bands at 14 k-points) and 21 s (bands at 35 k-points) on 4 vCPUs (Intel Xeon).", "r²SCAN+rVV10 single point with band energies, 4 runs (10 atoms, 3×3×3 k-mesh): from 17 s (bands at 263 k-points) to 50 s (bands at 320 k-points) on 16 vCPUs (Intel Xeon), summing to 2.0 min.", "BoltzTraP2, band interpolation and Boltzmann transport (10 atoms, 5 bands, 546 irreducible k-points): 17 s on 4 vCPUs (AMD EPYC).", "Together these used 36 vCPU-minutes."]}}